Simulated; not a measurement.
{"formula": "RbCd3(CO3)4", "space_group": "R32", "property": "relaxed structure and formation energy", "method": {"name": "r²SCAN", "program": "dft", "known_error": "On oxides and halides in our tests, it missed measured formation enthalpies by 0.07 eV per atom and volumes by 1% on average. Its competing phases and elements may have used any of our builds. Put on one zero, their energies agreed within 0.13 meV per atom in nine of ten, but about one magnetic run in fifty ended in another state."}, "notes": ["A learned potential took the relaxation's first steps, and DFT finished it. No distortion of lower symmetry was looked for, except any that an order of spins or orbitals brings, so the crystal may be unstable against one.", "The hull is built from a list of measured and predicted phases of these elements, in the same method. Most of those were relaxed by a learned potential and then loosely by DFT, which in a few left the potential's cell as it was.", "The states at the Fermi level are averaged over about 0.1 eV.", "A label such as C1 counts that element's sites, in the structure's order.", "The formation energy is relative to bcc Rb, hcp Cd, graphite and O₂ molecules.", "Our list of phases has no other structure of this formula, so none was compared.", "Without a U, r²SCAN can turn an insulating oxide or halide with moments into a metal.", "r²SCAN can give a metal moments that are too large, or that the real one lacks, and can choose the wrong order."], "caution": "Some of these results are doubtful; see the notes after them.", "values": {"formation_energy_eV_per_atom": -1.461, "energy_above_hull_meV_per_atom": 65, "cohesive_energy_eV_per_atom": 4.89, "band_gap_eV": 0.0, "states_at_fermi_level_per_eV_per_atom": 0.3, "unenhanced_sommerfeld_coefficient_mJ_per_K2_per_mol_of_atoms": 0.71, "density_g_per_cm3": 4.22, "volume_Å3_per_atom": 13.03, "magnetic_order": "ferromagnetic", "kind_of_order_is_decided_in_this_method": false, "net_moment_μB_per_formula_unit": 1.0, "dimensions_of_bonding": 3, "is_polar": false, "nearest_neighbours_Å": {"C–O": 1.27, "Cd–O": 2.22, "Rb–O": 2.76}, "neighbours": {"Rb": "6 O at 2.76 Å [RbO₆ trigonal prism; 6 more O at 3.42 Å]", "Cd": "6 O (2 at 2.22, 2 at 2.31 and 2 at 2.35 Å) [CdO₆ octahedron, angles 73 to 101°]", "C1 and C2": "3 O at 1.27 to 1.30 Å", "O1 and O2": "1 C at 1.28 to 1.30 Å and 2 Cd at 2.31 to 2.35 Å", "O3": "1 C at 1.27 Å, 1 Cd at 2.22 Å (C–O–Cd 141°) and 1 Rb at 2.76 Å"}, "shortest_distances_of_other_pairs_Å": {"Cd–Cd": 3.76}, "lowest_mixture_of_other_formulas": [{"formula": "CdCO3", "space_group": "R-3c", "share_of_atoms": 0.75, "formation_energy_eV_per_atom": -1.508, "structure_is_from": "the Materials Project"}, {"formula": "Rb2C2O5", "space_group": "P2_1", "share_of_atoms": 0.225, "formation_energy_eV_per_atom": -1.755, "structure_is_from": "our own calculations"}, {"formula": "O2", "space_group": "C2/m", "share_of_atoms": 0.025, "formation_energy_eV_per_atom": -0.028, "structure_is_from": "the Materials Project"}], "energy_above_that_mixture_meV_per_atom": 65}, "structure": {"cell": {"a": 10.085, "c": 8.875}, "sites": [["Rb", "3a", 0, 0, 0], ["Cd", "9d", 0.5339, 0, 0], ["C", "3b", 0, 0, 0.5], ["C", "9e", 0.4698, 0, 0.5], ["O", "9e", 0.5991, 0, 0.5], ["O", "9e", 0.8728, 0, 0.5], ["O", "18f", 0.0168, 0.2119, 0.7924]], "relaxed_in": "r²SCAN", "before_relaxation": {"source": "a calculated one from the Alexandria database", "space_group": "R32", "cell": {"a": 10.224, "c": 9.054}, "sites": [["Rb", "3a", 0, 0, 0], ["Cd", "9d", 0.5331, 0, 0], ["C", "3b", 0, 0, 0.5], ["C", "9e", 0.47, 0, 0.5], ["O", "9e", 0.5988, 0, 0.5], ["O", "9e", 0.8732, 0, 0.5], ["O", "18f", 0.0172, 0.2118, 0.7941]]}}, "notes_on_the_results": {"notes": ["Through its 6 O, Cd shares edges with 2 Cd, and corners with 6 C. Through its 3 O, C1 shares corners with 6 Cd. Through its 3 O, C2 shares corners with 4 Cd. That count leaves out Rb.", "The magnetic order is undecided, since a rougher run with opposed spins, which are slight within the atomic spheres, ended near or below parallel spins and wasn't followed up.", "Its Fermi level lies about 0.2 eV below a gap of about 3.8 eV, with 1 hole between them for every 20 atoms. A functional without exact exchange, or a high symmetry, can spread out a carrier that the real crystal traps."]}, "run_times": {"relaxation_and_ground_state": ["The learned potential PET-MAD, first guess at the structure, which DFT may not use (20 atoms): 13 s on 4 vCPUs (Intel Xeon).", "r²SCAN single point, 7 runs (20 atoms): from 18 s (100 k-points, light settings) to 43 s (100 k-points, spin-polarised, light settings) on 4 vCPUs (Intel Xeon), summing to 4.0 min.", "r²SCAN single point, 6 runs: from 15 s (20 atoms, 325 k-points) to 30 s (20 atoms, 325 k-points, spin-polarised) on 16 vCPUs (Intel Xeon), summing to 2.5 min.", "r²SCAN relaxation, 2 runs (20 atoms, 160 k-points): 14 s (5 steps) and 33 s (spin-polarised, 6 steps) on 16 vCPUs (Intel Xeon).", "r²SCAN single point with band energies, 2 runs (20 atoms, 325 k-points, spin-polarised): 39 s (bands at 15 k-points) and 44 s (bands at 116 k-points) on 16 vCPUs (Intel Xeon).", "Together these used 91 vCPU-minutes."]}}